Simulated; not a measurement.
{"material": "amorphous Si₅₈B₃₂Al₁₀ oxide", "nominal_atomic_percent": {"Al": 3.58, "B": 11.47, "O": 64.16, "Si": 20.79}, "how_its_cells_were_made": "The learned potential PET-MAD-S 1.6 cooled 6 melts of about 101 atoms (starting temperature 4100 to 4500 K) at 110 to 120 K/ps, with its pressure corrected to DFT's, to 45% of their starting temperature, and then to 300 K in a few ps. VASP, in r²SCAN+rVV10 without spin, then relaxed each glass's atoms and volume at 0 K. Springs kept the hot anions from pairing. So fast a quench leaves more disorder than a real glass has, and the composition may really crystallise or unmix.", "caution": "Some of these results are doubtful; see the notes after them.", "cells": 6, "density": {"method": "The volume that VASP's r²SCAN+rVV10 gave after the learned potential's quench.", "known_error": "It was 4% from the measured density (root mean square) in 45 oxide glasses and dense films.", "g_per_cm3": 2.17}, "thermal_conductivity": {"method": "Calculated by the harmonic theory of Allen and Feldman, in r²SCAN+rVV10 without spin, by our plane-wave PAW DFT code. That relaxed each cell's atoms again at its volume, to 0.003 eV/Å, and found its force constants by perturbation theory, at 500 eV and Γ. They were interpolated to 4×4×4 wavevectors, with the long-ranged forces of the Born charges. A mode's diffusivity sums its couplings to the others by the heat flux, and we gave that sum's delta function a Gaussian's standard deviation of 1.6 to 1.7 meV, which is four spacings of the lower half of the modes. The modes have Bose–Einstein statistics, and the structure is frozen at every temperature. Anharmonicity, the long free paths of sound waves, any electrons' heat and a film's interfaces are left out.", "known_error": "It usually reads low, and it failed its check on films. For about 55 bulk oxide glasses at room temperature, it gave a median 0.8 of the measured value, and 0.65 to 1.1 for eight in ten. About a quarter of those were measured as diffusivities, which we multiplied by our own heat capacities. For 19 oxide and nitride films the median was 0.8 too, but that range was 0.5 to 1.6, and it predicted the changes between one laboratory's films no better than assuming none. In–Zn and In–Ga–Zn oxides read 0.45 to 0.75, and no oxide of Hf or Zr could be checked. Other temperatures are nearly unchecked, and the cold values can be much lower still, as Si₃N₄'s was at 100 K.", "numerical_tests": "In tests on three to fourteen oxide cells each, other k-points, a higher cutoff or HSE06 moved the value at 300 K by under 2%. Twice the atoms moved Al₂O₃'s by 2%, and SiO₂'s by −1 ± 8%. VASP's force constants, with our own sum, agreed within 3% in two cells.", "at_300_k_w_per_m_k": 0.795, "its_standard_error_over_the_cells": 0.02, "by_cell_at_300_k_w_per_m_k": {"1": 0.814, "2": 0.827, "3": 0.755, "4": 0.7, "5": 0.831, "6": 0.846}, "thermal_diffusivity_at_300_k_mm2_per_s": 0.471, "by_temperature_w_per_m_k": {"100 K": 0.403, "150 K": 0.551, "200 K": 0.657, "250 K": 0.736, "300 K": 0.795, "400 K": 0.88, "500 K": 0.934, "600 K": 0.971}}, "minimum_thermal_conductivity": {"method": "Cahill and Pohl's formula, for comparison, with the speeds of sound from Voigt's averages of VASP's r²SCAN+rVV10 elastic constants. For those a learned potential proposed how the ions follow a strain.", "known_error": "For about 75 oxides and nitrides, the value at 300 K was a median 1.0 times the measured one, and 0.7 to 1.6 for eight in ten. Such cells' Young's moduli average about a fifth under the measured ones, so the speeds are probably a tenth low.", "longitudinal_and_transverse_speeds_km_per_s": [5.2, 3.07], "at_300_k_w_per_m_k": 0.97, "at_high_temperature_w_per_m_k": 1.1}, "thermodynamics": {"method": "Our harmonic sums over the same r²SCAN+rVV10 modes of our DFT code, at constant volume.", "known_error": "They weren't checked against measurements. They leave out anharmonicity, expansion, the glass transition and the configurational entropy.", "heat_capacity_j_per_g_k": {"100 K": 0.288, "150 K": 0.44, "200 K": 0.571, "250 K": 0.683, "300 K": 0.779, "400 K": 0.93, "500 K": 1.04, "600 K": 1.11}, "vibrational_entropy_at_300_k_j_per_k_and_mole_of_atoms": 14.0, "zero_point_energy_mev_per_atom": 111.0}, "vibrations": {"method": "Our sums over the same harmonic r²SCAN+rVV10 modes and Allen–Feldman diffusivities of our DFT code, with the cells pooled. A participation ratio is 1 where all atoms share a mode's energy equally.", "known_error": "They weren't checked against measurements. In four cells of various glasses, VASP's wavenumbers agreed within about 5 cm⁻¹ (root mean square). So small a cell describes the lowest band poorly, and overstates a localised mode's participation ratio.", "columns": ["per cent of the modes", "their mean diffusivity in mm²/s", "per cent of the conductivity at 300 K", "their mean participation ratio at Γ", "per cent of the infrared intensity at Γ, by the Born charges of every cell"], "by_wavenumber_per_cm": {"0 to 100": [6.9, 0.81, 20.6, 0.47, 0.0], "100 to 200": [11.2, 0.659, 26.4, 0.44, 0.2], "200 to 300": [10.9, 0.526, 19.0, 0.44, 0.8], "300 to 400": [11.2, 0.424, 14.0, 0.45, 3.2], "400 to 500": [10.1, 0.316, 8.2, 0.41, 6.7], "500 to 600": [5.9, 0.257, 3.3, 0.35, 3.5], "600 to 700": [7.2, 0.269, 3.4, 0.27, 3.4], "700 to 800": [6.5, 0.289, 2.7, 0.3, 5.1], "800 to 900": [5.1, 0.132, 0.8, 0.18, 5.4], "900 to 1000": [4.5, 0.074, 0.3, 0.14, 6.2], "1000 to 1100": [5.8, 0.158, 0.6, 0.15, 23.6], "1100 to 1200": [6.0, 0.222, 0.6, 0.17, 13.4], "1200 to 1300": [2.5, 0.137, 0.1, 0.11, 5.4], "1300 to 1400": [3.0, 0.2, 0.1, 0.08, 11.6], "1400 to 1500": [1.9, 0.226, 0.1, 0.07, 7.9], "1500 to 1600": [0.9, 0.076, 0.0, 0.03, 2.6], "1600 to 1700": [0.1, 0.032, 0.0, 0.03, 0.4], "2000 to 2100": [0.1, 0.032, 0.0, 0.02, 0.6]}}, "dielectric_response": {"method": "Perturbation theory in r²SCAN+rVV10 by our DFT code, on a shifted 2×2×2 mesh, with the ions' part from the harmonic modes at Γ. One soft mode can dominate that part in a cell, so these are medians over every cell.", "known_error": "These weren't themselves checked against measurements. In 356 oxide cells both constants were a median 2% above those of a method in VASP, whose static constant erred by about 25% against measured oxides. That one was 1.6 to 1.8 times too high for five of nine films with much La or Zr, and only 0.4 to 0.6 of the four highest measured constants, those of Nb₂O₅, SrTa₂O₆, LaLuO₃ and a bismuth borate.", "electronic_dielectric_constant": 2.19, "static_dielectric_constant": 3.92, "mean_born_charges_e": {"Al": 2.66, "B": 2.19, "O": -1.59, "Si": 3.22}}, "notes_on_the_results": {"caution": ["In these cells, as last relaxed in r²SCAN+rVV10 by our DFT code, boron has only two neighbours within 2 Å at 2 of 70 sites. The learned potential's fast quench often leaves such atoms, which a real glass needn't have. In r²SCAN+rVV10, cells with them typically have a harmonic mode at 1,800 to 2,100 cm⁻¹, which cells without them lack."]}, "run_times": ["r²SCAN+rVV10 relaxation, perturbation theory with a field and Allen–Feldman sums in our DFT code, 6 runs (98 to 103 atoms): 317 to 438 s each on 16 vCPUs (AMD EPYC)."]}